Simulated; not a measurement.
{"material": "amorphous Ge₂₈As₁₀Si₁₀Se₅₂", "nominal_atomic_percent": {"As": 10.0, "Ge": 28.0, "Se": 52.0, "Si": 10.0}, "how_its_cells_were_made": "A learned potential (a NEP) cooled 6 melts of about 100 atoms (starting temperature 1200 K) at 0.7 K/ps, under 0.3 GPa, and another, PET-MAD, annealed them. VASP, in r²SCAN+rVV10 without spin, then relaxed each glass's atoms and volume at 0 K. The melts were cooled under a load, which was chosen to bring six trial glasses near their measured densities. So fast a quench leaves more disorder than a real glass has, and the composition may really crystallise or unmix.", "cells": 6, "density": {"method": "The volume that VASP's r²SCAN+rVV10 gave after the learned potential's quench.", "known_error": "It was about 4% under the measured density in 32 chalcogenide glasses and films.", "g_per_cm3": 4.23}, "thermal_conductivity": {"method": "Calculated by the harmonic theory of Allen and Feldman, in r²SCAN+rVV10 without spin, by our plane-wave PAW DFT code. That relaxed each cell's atoms again at its volume, to 0.003 eV/Å, and found its force constants by perturbation theory, at 300 eV and Γ. They were interpolated to 4×4×4 wavevectors, with the long-ranged forces of the Born charges. A mode's diffusivity sums its couplings to the others by the heat flux, and we gave that sum's delta function a Gaussian's standard deviation of 0.45 to 0.47 meV, which is four spacings of the lower half of the modes. The modes have Bose–Einstein statistics, and the structure is frozen at every temperature. Anharmonicity, the long free paths of sound waves, any electrons' heat and a film's interfaces are left out.", "known_error": "It usually reads low, and it failed its check on changes. For about 35 chalcogenide glasses and films at room temperature, it gave a median of about 0.75 of the measured value, and 0.6 to 1.15 for eight in ten. Most bulk selenides read about 0.7, as did Ge₂Sb₂Te₅, the best-measured film, while one laboratory's films and two Te-rich glasses mostly read high. It followed the changes among bulk Ge–Ga–Se glasses, but among like tellurides it did worse than assuming none. Other temperatures are unchecked, and many such glasses soften or crystallise below 600 K.", "numerical_tests": "In tests on about ten chalcogenide cells, another k-point moved the value at 300 K by up to 4%, and the recommended 500 eV by about 1% at most. Leaving out the Born charges' forces lowered it by 2 to 6%. VASP's force constants, with our own sum, gave 7% more in one cell. Twice the atoms moved GeSe₂'s by −1 ± 3%.", "at_300_k_w_per_m_k": 0.16, "its_standard_error_over_the_cells": 0.006, "by_cell_at_300_k_w_per_m_k": {"1": 0.152, "2": 0.169, "3": 0.148, "4": 0.18, "5": 0.165, "6": 0.144}, "thermal_diffusivity_at_300_k_mm2_per_s": 0.116, "by_temperature_w_per_m_k": {"100 K": 0.142, "150 K": 0.152, "200 K": 0.156, "250 K": 0.158, "300 K": 0.16, "400 K": 0.161, "500 K": 0.162, "600 K": 0.162}}, "minimum_thermal_conductivity": {"method": "Cahill and Pohl's formula, for comparison, with the speeds of sound from Voigt's averages of VASP's r²SCAN+rVV10 elastic constants. For those a learned potential proposed how the ions follow a strain.", "known_error": "It reads high. For about 35 chalcogenides, the value at 300 K was a median 1.3 times the measured one, and 1.1 to 2.1 for eight in ten. Such cells' Young's moduli average about 14% under the measured ones, so the speeds are probably a little low.", "longitudinal_and_transverse_speeds_km_per_s": [2.6, 1.48], "at_300_k_w_per_m_k": 0.33, "at_high_temperature_w_per_m_k": 0.33}, "thermodynamics": {"method": "Our harmonic sums over the same r²SCAN+rVV10 modes of our DFT code, at constant volume.", "known_error": "They weren't checked against measurements. They leave out anharmonicity, expansion, the glass transition and the configurational entropy.", "heat_capacity_j_per_g_k": {"100 K": 0.225, "150 K": 0.274, "200 K": 0.3, "250 K": 0.315, "300 K": 0.324, "400 K": 0.334, "500 K": 0.339, "600 K": 0.341}, "vibrational_entropy_at_300_k_j_per_k_and_mole_of_atoms": 37.8, "zero_point_energy_mev_per_atom": 31.1}, "vibrations": {"method": "Our sums over the same harmonic r²SCAN+rVV10 modes and Allen–Feldman diffusivities of our DFT code, with the cells pooled. A participation ratio is 1 where all atoms share a mode's energy equally.", "known_error": "They weren't checked against measurements. In four cells of various glasses, VASP's wavenumbers agreed within about 5 cm⁻¹ (root mean square). So small a cell describes the lowest band poorly, and overstates a localised mode's participation ratio.", "columns": ["per cent of the modes", "their mean diffusivity in mm²/s", "per cent of the conductivity at 300 K", "their mean participation ratio at Γ", "per cent of the infrared intensity at Γ, by the Born charges of every cell"], "by_wavenumber_per_cm": {"0 to 50": [12.1, 0.343, 38.1, 0.43, 1.2], "50 to 100": [23.9, 0.175, 38.2, 0.45, 5.2], "100 to 150": [16.9, 0.09, 13.7, 0.37, 8.0], "150 to 200": [11.8, 0.043, 4.4, 0.19, 14.2], "200 to 250": [14.1, 0.025, 3.0, 0.14, 16.2], "250 to 300": [10.2, 0.021, 1.7, 0.1, 13.5], "300 to 350": [1.8, 0.004, 0.1, 0.04, 3.1], "350 to 400": [2.8, 0.013, 0.2, 0.03, 13.6], "400 to 450": [4.3, 0.015, 0.4, 0.03, 18.0], "450 to 500": [2.1, 0.008, 0.1, 0.03, 7.1], "500 to 550": [0.1, 0.0, 0.0, 0.02, 0.1]}}, "dielectric_response": {"method": "Perturbation theory in r²SCAN+rVV10 by our DFT code, on one shifted k-point, with the ions' part from the harmonic modes at Γ. One soft mode can dominate that part in a cell, so these are medians over every cell.", "known_error": "These weren't checked against measurements, and defect levels in a quenched cell's gap can inflate them. In 99 chalcogenide cells the electronic constant was a median 6% above that of a method in VASP, and the static one 9%. In cells 2, 3, 4 and 5, the program warned that the k-points may be too few for this response.", "electronic_dielectric_constant": 8.08, "static_dielectric_constant": 12.7, "mean_born_charges_e": {"As": 0.21, "Ge": 1.97, "Se": -1.57, "Si": 2.36}}, "run_times": ["r²SCAN+rVV10 relaxation, perturbation theory with a field and Allen–Feldman sums in our DFT code, 6 runs (100 atoms): 661 to 1,029 s each on 16 vCPUs (AMD EPYC)."]}